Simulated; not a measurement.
{"formula": "CoTiO3", "space_group": "R-3", "property": "infrared spectrum", "method": {"name": "PBEsol+U (U = 3.32 eV on Co), from the harmonic vibrations at Γ and the Born charges", "program": "dft", "known_error": "In our tests of r²SCAN on 200 measured infrared and Raman lines of 41 crystals, half of the frequencies were within 1.6% and nine in ten within 7%, soft ones worst, but no intensity was compared with a measurement; none of those tests was in PBEsol+U."}, "notes": ["By symmetry, the optical modes are 5Ag + 5Eg, seen in Raman spectra alone; and 4Au + 4Eu, seen in infrared spectra alone.", "The lines are at their harmonic, transverse frequencies. Stability away from Γ wasn't calculated. Only some are described one by one, mostly the strongest. Intensities are areas, averaged over directions and for a mole of the formula as it's written. A relative one has the largest as 100, and is null where symmetry forbids the line. Brackets give the direction of the field that is absorbed. Only the main shares of the kinetic energy are given. A line with no motion named may still stretch bonds.", "The remaining notes are on the crystal's structure and ground state.", "In our tests on oxides, the gap in r²SCAN with a U missed measured ones by 0.5 eV on average, and was about as often too wide as too narrow.", "r²SCAN+U can choose the wrong magnetic order, or give one to a crystal that really has none."], "caution": "Some of these results are doubtful; see the notes after them.", "structure": {"cell": {"a": 5.08, "c": 13.897}, "sites": [["Co", "6c", 0, 0, 0.1432], ["Ti", "6c", 0, 0, 0.3546], ["O", "18f", 0.0183, 0.3719, 0.9208]], "relaxed_in": "r²SCAN+U (U = 2.3 eV on Co and 1.4 eV on Ti)", "starting_structure": "a measured one from the Crystallography Open Database"}, "values": {"infrared_active_lines": 8, "strongest_line_cm-1": 505, "its_intensity_km_per_mol": 1882, "total_intensity_km_per_mol": 6135, "highest_polar_longitudinal_frequency_cm-1": 727, "lines": [{"frequency_cm-1": 166, "symmetry": "Ag", "relative_intensity": null, "raman_active": true, "kinetic_energy": "Co 88%"}, {"frequency_cm-1": 225, "symmetry": "Eu (⊥ c)", "relative_intensity": 11, "raman_active": false, "kinetic_energy": "Co 43%, Ti 41%, O 16%"}, {"frequency_cm-1": 233, "symmetry": "Au (∥ c)", "relative_intensity": 26, "raman_active": false, "kinetic_energy": "Co 51%, O 46%"}, {"frequency_cm-1": 290, "symmetry": "Eu (⊥ c)", "relative_intensity": 81, "raman_active": false, "kinetic_energy": "O 74%, Co 16%"}, {"frequency_cm-1": 371, "symmetry": "Au (∥ c)", "relative_intensity": 3, "raman_active": false, "kinetic_energy": "O 55%, Ti 35%"}, {"frequency_cm-1": 406, "symmetry": "Eu (⊥ c)", "relative_intensity": 62, "raman_active": false, "kinetic_energy": "O 93%"}, {"frequency_cm-1": 484, "symmetry": "Au (∥ c)", "relative_intensity": 33, "raman_active": false, "kinetic_energy": "O 73%, Ti 27%", "motion": "stretches Ti–O"}, {"frequency_cm-1": 505, "symmetry": "Eu (⊥ c)", "relative_intensity": 100, "raman_active": false, "kinetic_energy": "O 86%", "motion": "stretches Ti–O"}, {"frequency_cm-1": 665, "symmetry": "Au (∥ c)", "relative_intensity": 11, "raman_active": false, "kinetic_energy": "O 95%", "motion": "stretches Ti–O"}, {"frequency_cm-1": 679, "symmetry": "Ag", "relative_intensity": null, "raman_active": true, "kinetic_energy": "O 99%", "motion": "stretches Ti–O"}], "all_absorbing_lines_cm-1": [225, 233, 290, 371, 406, 484, 505, 665], "their_relative_intensities": [11, 26, 81, 3, 62, 33, 100, 11]}, "measured": ["The measured highest Raman-active phonon that isn't an LO mode is 693 cm⁻¹, at room temperature, by Raman scattering, on a single crystal (Dubrovin et al., arXiv:2008.05237, 2020).", "A measured frequency includes anharmonicity, which a harmonic one leaves out, and a mode that the measurement doesn't see can lie higher."], "ground_state": {"method": "r²SCAN+U", "program": "dft", "energy_above_hull_meV_per_atom": 0, "magnetic_order": "antiferromagnetic"}, "notes_on_the_results": {"notes": ["Perturbation theory here doesn't take r²SCAN+U with spin, so the crystal was relaxed again in PBEsol+U, with a U of 3.32 eV on Co. These results are for that crystal, and the structure that is given is the one from which it began. The new cell is 1.8% smaller, and its gap on the k-mesh is 2.42 eV.", "The measured lines, matched by symmetry and order, are from Dubrovin et al. (arXiv:2008.05237) and from Dubrovin et al. (arXiv:2008.05237; at 300 K).", "The second strongest line, at 290 cm⁻¹, is 81% as strong as the strongest, so a small error could make them change places.", "The Born charges, as means over directions and each element's atoms, are 2.46 for Co, 5.20 for Ti and −2.55 for O."]}, "run_times": {"this_property": ["PBEsol+U single point, 4 runs (20 atoms, spin-polarised): from 12 s (32 k-points, light settings) to 18 s (49 k-points) on 4 vCPUs (Intel Xeon), summing to 63 s.", "PBEsol+U single point (20 atoms, 242 k-points, spin-polarised): 22 s on 16 vCPUs (Intel Xeon).", "PBEsol+U search for the lowest filling of the orbitals, 2 runs (20 atoms, 16 k-points, spin-polarised, light settings): 8 to 26 s each on 4 vCPUs.", "PBEsol+U relaxation (20 atoms, 49 k-points, spin-polarised, 7 steps): 1.8 min on 16 vCPUs (Intel Xeon).", "PBEsol+U single point with band energies, 2 runs (20 atoms, 242 k-points, spin-polarised): 10 s (bands at 29 k-points) and 18 s (bands at 48 k-points) on 16 vCPUs (Intel Xeon).", "PBEsol+U DFPT Γ-point phonons, permittivity and Born charges with their ground state (20 atoms, 81 k-points, 200-point k-mesh for the field's response in a reduced basis, spin-polarised): 17 min on 16 vCPUs (Intel Xeon).", "Together these used 5.4 vCPU-hours."]}}